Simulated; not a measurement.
{"formula": "Hf5MoIn2", "space_group": "I4/mmm", "property": "magnetic ground state among collinear orders", "method": {"name": "r²SCAN", "program": "dft", "known_error": "On metals with no moment on V to Ni or in an f shell in our tests, it told rightly whether a magnet has a net moment or is an antiferromagnet in 4 of 7, gave moments to 7 of 18 that have no magnetic order, and made weak magnets' moments several times too large. Its competing phases and elements may have used any of our builds. Put on one zero, their energies agreed within 0.13 meV per atom in nine of ten, but about one magnetic run in fifty ended in another state."}, "notes": ["The moments are spins alone, and a site's is that within a sphere whose radius is about 0.4 of its atom's shortest bond.", "A label such as Hf1 counts that element's sites, in the structure's order.", "The values with spin–orbit coupling rest on a further run, with no atom moved and the spins started along c. All the others leave it out.", "r²SCAN can give a metal moments that are too large, or that the real one lacks, and can choose the wrong order."], "caution": "Some of these results are doubtful; see the notes after them.", "values": {"magnetic_order": "antiferromagnetic", "kind_of_order_is_decided_in_this_method": false, "net_moment_μB_per_formula_unit": 0.0, "site_moments_μB": {"Hf1": [0.43, -0.43]}, "with_spin_orbit": {"sizes_of_spin_moments_μB": {"Hf": {"from": 0.0, "to": 0.35}}}, "without_it_on_the_same_k_points": {"sizes_of_spin_moments_μB": {"Hf": {"from": 0.0, "to": 0.36}}}, "list_of_orders": [{"order": "the ground state's order (spins opposed in all of the Hf1–Hf1 pairs at 4.98 Å and half at 7.59 Å)", "energy_meV_per_magnetic_atom": -2.0}, {"order": "parallel spins", "energy_meV_per_magnetic_atom": 0}, {"order": "spins opposed in none of the Hf1–Hf1 pairs at 4.98 Å and all at 7.59 Å", "energy_meV_per_magnetic_atom": 2.9}, {"order": "spins opposed in half of the Hf1–Hf1 pairs at 4.98 Å and half at 7.59 Å", "energy_meV_per_magnetic_atom": 4.9}]}, "structure": {"cell": {"a": 4.992, "c": 13.4}, "sites": [["Hf", "2a", 0, 0, 0], ["Hf", "8g", 0, 0.5, 0.117], ["Mo", "2b", 0, 0, 0.5], ["In", "4e", 0, 0, 0.2504]], "relaxed_in": "r²SCAN", "starting_structure": "a calculated one from the Alexandria database"}, "ground_state": {"method": "r²SCAN", "program": "dft", "energy_above_hull_meV_per_atom": 85}, "notes_on_the_results": {"notes": ["By their coarse meshes of k-points, the list's energies can be several meV off.", "The magnetic order is undecided, since the lowest states are too close to rank with confidence. One of them has a net moment of 1.2 μB per formula unit, and the values are for another. Spins are opposed in all of the Hf1–Hf1 pairs at 4.99 Å and in none at 7.06 Å. The spins form alternating (110) layers, 3.5 Å apart.", "This is the lowest state found from five collinear starts. The list's distances and energies, per magnetic atom, are from rougher runs with fewer k-points, on the structure relaxed from parallel spins. With the two compared states relaxed and with the full k-points, this state lies 2.3 meV per magnetic atom below parallel spins. The list leaves out the state without moments, which lies at +31. The atoms that count as magnetic here are 1/5 of the Hf."]}}